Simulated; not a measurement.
{"property": "adsorption energy", "adsorbate": "RuO4", "adsorbate_name": "ruthenium tetroxide", "adsorbate_formula": "O4Ru", "surface": "bare W(110)", "series": ["Adsorption of compounds of Ru on bare W(110), changing the ligands", "Adsorption of RuO4 on the close-packed faces of bare metals, changing the metal", "Adsorption of RuO4 on the metals, nitrides and oxides that meet in selective deposition, changing the surface"], "definition": "The energy of the slab with one adsorbate, less those of the relaxed clean slab and the free adsorbate, so that a negative one means binding. It has no zero-point, thermal or spin–orbit term.", "method": "Plane-wave PAW DFT, with a dipole correction and Gaussian smearing of 0.2 eV, extrapolated to none. r²SCAN+rVV10 relaxed the slabs at a cutoff of 570 eV with a Γ-centred 3×3 mesh. rev-vdW-DF2 and vdW-DF2 each relaxed the lowest structure and its references again, with no search of its own (so a looser form may be lower in it) and with the slab scaled to its own lattice, at 510 eV (570 for vdW-DF2). The free adsorbate is in a box, at Γ with 0.01 eV of smearing. The DFT code's cutoffs are the middle of a smooth edge, and its single points have its search for lower electronic states. Its runs with the adsorbate are spin-polarised, with a free moment.", "slab": "The slab was cut from the bulk crystal, with 4 atomic layers. The lowest 2 are held at the bulk's places. Its cell has 64 W, and one adsorbate on one side, which is 0.88 per nm².", "search": "The learned potential PET-MAD with D3 and another learned potential proposed poses from 208 starts and 64 further moves. DFT took a few steps in 13 trials, and went on to relax 4. The search was for the whole molecule, and didn't look for its reactions, whose products may lie much lower. One of DFT's starts was a structure from a separate study on the same slab. Starts were put in contact, so a barrier may lie between the gas and a structure here.", "known_errors": "Against 16 measured energies of NH₃ and small organic molecules on Cu, Ag, Au and Pt, r²SCAN+rVV10 failed our check. It missed them by 0.22 eV on average (31% of their mean), always binding too strongly, and changes between like cases by 0.22 eV (42%). The other methods' errors in the energies were 11% in rev-vdW-DF2, 34% in vdW-DF2 and 55% in RPBE (4 cases). None of those adsorbates had Ru. Against the RPA on its own structures, on Cu, Ru, Mo and TiN, r²SCAN+rVV10 bound molecules more strongly by 0.42 eV on average (44%, in 38 cases), and atoms and radicals by 0.45 eV (12%, in 17). rev-vdW-DF2 did so by 21% and 13%. In 70 random cases, two searches that were at least as thorough as this one differed by over 0.05 eV in five (by up to 1.2 eV, or about 50%), and in a sixth only one of them found a minimum with the molecule whole. So a lower structure is missed in a few per cent or more. In 25 cases, 1.3 to 2 times the area moved the energy by 0.02 eV on average (1%), and 0.19 at most. On ten metallic faces two more held layers moved CO's and O's energies by 0.06 eV on average (2%), and by 0.13 at most.", "doubts": ["Some of these results are doubtful; see the notes after them."], "adsorption_energy_eV": {"r²SCAN+rVV10": -9.62, "rev-vdW-DF2": -8.73, "vdW-DF2": -8.18}, "agreement": "The 3 functionals agree on the sign. They span 1.44 eV, or 15% of r²SCAN+rVV10's value.", "lower_product_from_another_start": {"about": "So in r²SCAN+rVV10 the whole adsorbate is at best metastable. The barrier to this wasn't calculated and may be high, and other products may lie lower.", "spin": "Unlike the main structure, this one was calculated without spin, and wasn't tested for a magnetic state.", "binding": "It is split into Ru (bonded to the surface's W) and 4 × O (bonded to the surface's W). Within the adsorbate 4 Ru–O bonds opened.", "energy_from_the_same_zero_eV": {"r²SCAN+rVV10": -14.7, "rev-vdW-DF2": -13.47, "vdW-DF2": -12.44}}, "in_r²SCAN+rVV10": {"geometry": {"about": "A bond here is a distance within 0.4 Å of the sum of two covalent radii, or 0.3 Å with H.", "binding": "4 of its O are each bonded to 1 W of the surface.", "bonds_to_the_surface": {"adsorbate O (which had bonds to 1 Ru) to surface W": {"ang": [1.83, 1.83, 1.86, 1.86], "bond_index_ICOBI": [1.16, 1.16, 1.03, 1.03]}}, "height_of_its_lowest_Ru_over_the_outermost_W_ang": 1.99, "its_most_changed_bonds_free_and_adsorbed_ang": {"Ru–O": [[1.682, 2.011], [1.682, 2.01], [1.682, 1.981], [1.682, 1.98]]}, "largest_move_in_the_slab_but_for_H_ang": {"W": 0.3}, "shortest_distance_to_its_periodic_images_ang": 8.01}, "parts_of_the_energy_eV": {"straining_the_slab": 1.69, "straining_the_adsorbate": 9.48, "joining_the_two_in_those_shapes": -20.79}, "rVV10's_term_within_the_whole_eV": -0.52, "bader_charges_e": {"net_on_the_adsorbate's_atoms": -2.88, "at_its_closest_bonds_before_and_after": {"adsorbate O (which had bonds to 1 Ru)": [-0.61, -0.96], "surface W": [-0.06, 0.69]}}, "dipole_of_the_free_adsorbate_debye": 0.0, "work_function_clean_and_covered_eV": [4.99, 5.37], "d_band_centre_of_the_clean_site_from_the_fermi_level_eV": {"W": 0.0}, "moments_muB": {"free_adsorbate": 0.0, "clean_slab": 0.0, "slab_with_the_adsorbate": 0.91, "of_which_on_the_adsorbate_by_hirshfeld": 0.88}, "vibrations": {"about": "Harmonic and unscaled. The slab is fixed. Modes against the surface are rough, and those under 100 cm⁻¹ aren't listed.", "free_per_cm": [987, 986, 986, 966, 363, 363, 363, 336, 336], "adsorbed_per_cm": [708, 691, 689, 688, 495, 437, 420, 395, 254, 251, 250, 184, 167, 134, 104], "change_of_zero_point_energy_on_adsorption_eV": 0.01}, "other_relaxed_structures": [{"binding": "3 of its O are each bonded to 3 W of the surface.", "closest_bonds": ["adsorbate O (which had bonds to 1 Ru) to surface W, 2.07 Å", "adsorbate O (which had bonds to 1 Ru) to surface W, 2.07 Å"], "spin": "Unlike the main structure, this one was calculated without spin, and wasn't tested for a magnetic state.", "energy_from_the_same_zero_eV": -8.2}], "structure": {"about": "In Å, from the slab's nearest atom, with z along the outward normal.", "cell_ang": [[10.951, 0.0, 0.0], [-3.65, 10.325, 0.0], [0.0, 0.0, 24.0]], "adsorbate": ["Ru 1.82 -1.28 1.73", "O 0.18 -0.12 1.82", "O 3.46 -2.44 1.82", "O 0.67 -2.90 1.74", "O 2.96 0.33 1.74"], "nearest_atoms_of_the_slab": ["W 0.00 0.00 0.00", "W 3.63 -2.57 0.00", "W 2.85 0.18 -0.12", "W 0.78 -2.74 -0.12", "W 1.82 -5.20 -0.33", "W 5.51 0.02 -0.33", "W -1.88 -2.59 -0.33", "W 1.81 2.64 -0.33", "W -0.95 -5.19 -0.36", "W 4.58 2.62 -0.36", "W 6.36 -2.57 -0.31", "W -2.73 0.00 -0.31", "W 4.54 -5.14 -0.31", "W -0.91 2.57 -0.31"]}}, "as_the_other_functionals_relaxed_it": {"rev-vdW-DF2": {"lattice_longer_by_percent": 0.3, "bond_from_its_O_to_W_ang": 1.84}, "vdW-DF2": {"lattice_longer_by_percent": 2.7, "bond_from_its_O_to_W_ang": 1.86}}, "orbital_levels_from_the_vacuum_eV": {"about": "An empty level within 1.2 eV of the vacuum is left out.", "r²SCAN+rVV10": {"free_adsorbate": {"highest_filled": -9.23, "lowest_empty": -5.73}}}, "notes_on_the_results": {"doubts": ["It counts as whole, but has 2 Ru–O bonds stretched by over 18%, and so has gone part of the way to a reaction."]}, "runs_below": "They are those on the slab with its adsorbate, and any that ran out of memory. The references' had like inputs, and are left out with their warnings. The first steps were stopped after six on purpose, which the DFT code can call a failure.", "run_times": ["relaxations with a learned potential, and not DFT, 2 runs (69 atoms): 1 to 41 s each on one shared H100.", "anneals by molecular dynamics, and relaxations with a learned potential, and not DFT (69 atoms): 53 s on one shared H100.", "search for poses with the learned potential PET-MAD-S 1.6.0 and D3 (69 atoms): 695 s on 16 vCPUs (AMD EPYC).", "r²SCAN+rVV10 first steps from several poses in the DFT code, 5 runs (69 atoms): 244 to 1,080 s each on 8 vCPUs (AMD EPYC, AMD EPYC 9755).", "r²SCAN+rVV10 relaxation, 2 runs (69 atoms): 333 to 1,006 s each on 8 vCPUs (AMD EPYC).", "r²SCAN+rVV10 forces at displaced structures, for vibrations, in the DFT code (69 atoms): 4,171 s on 8 vCPUs (Intel Xeon).", "r²SCAN+rVV10 single point, 2 runs (69 atoms): 1,108 to 1,248 s each on 16 vCPUs (Intel Xeon).", "r²SCAN+rVV10 relaxation (69 atoms): 667 s on 16 vCPUs (Intel Xeon).", "r²SCAN+rVV10 single point, 2 runs (69 atoms): 286 to 498 s each on 8 vCPUs (AMD EPYC, AMD EPYC 9755).", "rev-vdW-DF2 relaxation (69 atoms): 366 s on 16 vCPUs (AMD EPYC).", "rev-vdW-DF2 single point, 2 runs (69 atoms): 207 to 220 s each on 8 vCPUs (AMD EPYC 9755, Intel Xeon).", "vdW-DF2 relaxation (69 atoms): 360 s on 16 vCPUs (AMD EPYC).", "vdW-DF2 single point (69 atoms): 340 s on 16 vCPUs (AMD EPYC).", "rev-vdW-DF2 relaxation (69 atoms): 307 s on 8 vCPUs (AMD EPYC 9755).", "vdW-DF2 relaxation (69 atoms): 478 s on 8 vCPUs (AMD EPYC 9755).", "vdW-DF2 single point (69 atoms): 185 s on 8 vCPUs (AMD EPYC 9755).", "run in the DFT code that needed more memory: 1,157 s on 16 vCPUs (AMD EPYC).", "r²SCAN+rVV10 forces at displaced structures, for vibrations, in the DFT code (69 atoms): 2,343 s on 32 vCPUs (AMD EPYC)."]}